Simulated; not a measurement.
{"formula": "RbCO2N5", "space_group": "Cc", "property": "electronic permittivity and Born charges", "method": {"name": "HSE06 perturbation theory, with the ions held, on the structure from r²SCAN", "program": "dft", "known_error": "In our tests of HSE06 on 19 crystals without moments, the electronic permittivity was typically 2% from the measured one, and at worst 35% too low."}, "notes": ["The indices and the reflectance, at normal incidence, hold well below the gap and above the vibrations, and the polarisability is by Clausius and Mossotti's relation. A single permittivity is a mean over directions, and the single index and the reflectance follow from the mean electronic permittivity. The principal indices are listed lowest first, and the birefringence is their spread.", "Tensors have x along a and y in the plane of a and b, and a Born tensor is that of the atom at its site's listed position, with a row for each direction of the field. An element's sites are numbered in the structure's order.", "The structure's stability wasn't tested in HSE06.", "The remaining notes are on the crystal's structure and ground state.", "The gap in r²SCAN is typically 20 to 30% too narrow, by our tests."], "structure": {"cell": {"a": 12.038, "b": 5.159, "c": 8.805, "beta": 93.95}, "sites": [["Rb", "4a", 0, 0.0562, 0], ["C", "4a", 0.2489, 0.263, 0.7807], ["O", "4a", 0.2253, 0.0967, 0.4252], ["O", "4a", 0.3926, 0.0491, 0.9061], ["N", "4a", 0.1396, 0.4981, 0.1514], ["N", "4a", 0.1413, 0.2935, 0.7396], ["N", "4a", 0.2429, 0.4096, 0.1416], ["N", "4a", 0.2911, 0.0585, 0.8769], ["N", "4a", 0.314, 0.4417, 0.7235]], "relaxed_in": "r²SCAN", "starting_structure": "a measured one from the Crystallography Open Database"}, "values": {"electronic_permittivity": 2.37, "refractive_index": 1.54, "principal_refractive_indices": [1.477, 1.553, 1.585], "birefringence": 0.108, "reflectance_below_the_gap": 0.045, "electronic_polarisability_Å3_per_formula_unit": 10.2, "electronic_permittivity_tensor": [[2.45, 0, 0.13], [0, 2.41, 0], [0.13, 0, 2.24]], "born_charges_e": [{"site": "Rb", "mean": 1.3, "tensor": [[1.53, 0, 0.05], [0.05, 1.19, 0.03], [0.02, 0, 1.18]]}, {"site": "C", "mean": -0.04, "tensor": [[0.21, 0.26, -0.18], [0.3, -0.23, 0.47], [-0.21, 0.48, -0.1]]}, {"site": "O1", "mean": -0.93, "tensor": [[-1.01, 0.43, 0.26], [0.43, -1.08, -0.41], [0.26, -0.53, -0.69]]}, {"site": "O2", "mean": -0.96, "tensor": [[-1.57, 0.16, -0.39], [0.08, -0.7, 0.14], [-0.37, 0.24, -0.6]]}, {"site": "N1", "mean": -0.31, "tensor": [[-0.13, -0.36, -0.23], [0.08, -0.41, -0.06], [0.08, -0.25, -0.38]]}, {"site": "N2", "mean": -0.26, "tensor": [[-0.34, -0.35, 0.22], [-0.36, -0.24, -0.11], [0.25, -0.08, -0.19]]}, {"site": "N3", "mean": -0.32, "tensor": [[-0.13, 0.11, 0.08], [-0.32, -0.4, -0.16], [-0.27, -0.12, -0.42]]}, {"site": "N4", "mean": 1.77, "tensor": [[2.17, 0.14, 0.25], [0.17, 1.82, -0.89], [0.28, -1.16, 1.34]]}, {"site": "N5", "mean": -0.26, "tensor": [[-0.71, -0.03, -0.05], [-0.06, 0.06, -0.27], [-0.04, -0.25, -0.14]]}]}, "ground_state": {"method": "r²SCAN", "program": "dft", "energy_above_hull_meV_per_atom": 626, "magnetic_order": "none"}, "run_times": {"this_property": ["HSE06 single point (18 atoms, 12 k-points): 13 s on 16 vCPUs (AMD EPYC).", "HSE06 DFPT permittivity and Born charges with their ground state (18 atoms, 12 k-points, further k-points of its own for the field's response): 51 s on 16 vCPUs (AMD EPYC).", "Together these used 17 vCPU-minutes."]}}